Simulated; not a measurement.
{"formula": "CuAs2O4", "space_group": "P4_2/mbc", "property": "the elastic constants, and the bulk, shear and Young's moduli, in a hybrid", "method": {"name": "small strains in a hybrid, starting from the crystal as relaxed in HSEsol", "program": "dft", "run_in": "HSEsol", "as_run": ["The DFT code strained the relaxed crystal in HSEsol. Its stresses aren't corrected for its coarse k-mesh, since we make no such correction for a magnetic insulator."], "by_quantity": ["bulk modulus: HSEsol, Hill's mean"], "in_general": "The crystal is strained slightly along each independent direction, in the hybrid that relaxed it and its own magnetic order. Each cell's atoms are relaxed on a coarse k-mesh, and r²SCAN's change of stress on a fine one corrects for that, except in a magnetic or correlated insulator, or where a strain nearly closes r²SCAN's gap. The moduli are Hill's means at 0 K. The DFT code relaxes the crystal and each strained cell's atoms, and gives the stresses. Our own scripts combine them and fit the constants."}, "notes": ["The DFT code strained the relaxed crystal in HSEsol. Its stresses aren't corrected for its coarse k-mesh, since we make no such correction for a magnetic insulator."], "caution": "Some of these results are doubtful; see the notes after them.", "structure": {"cell": {"a": 8.603, "c": 5.508}, "sites": [["Cu", "4d", 0, 0.5, 0.25], ["As", "8h", 0.1592, 0.2026, 0], ["O", "8g", 0.2048, 0.7048, 0.25], ["O", "8h", 0.1208, 0.4025, 0]], "relaxed_in": "HSEsol", "starting_structure": "a measured one from the Crystallography Open Database"}, "values": {"bulk_modulus_in_GPa": 34, "shear_modulus_in_GPa": 16, "Young's_modulus_in_GPa": 42}, "notes_on_the_results": {"notes": ["Elastic constants in GPa (atoms relaxed under strains of about 1%, x along a and y in the plane of a and b): C₁₁ = 31.8, C₁₂ = 26.7, C₁₃ = 16.6, C₃₃ = 176, C₄₄ = 17.5, C₆₆ = 24.0.", "A polycrystal, by Hill's mean: bulk modulus 34.1 GPa, shear modulus 16.2 GPa, Young's modulus 42.1 GPa, Poisson's ratio 0.29. The crystal is so anisotropic that the mean is only a rough guide, since Reuss's and Voigt's bounds put the bulk modulus between 28.3 and 39.9 GPa and the shear modulus between 8.7 and 23.8 GPa."]}, "run_times": {"this_calculation": ["HSEsol relaxation in a fixed cell for the elastic constants, 5 runs (28 atoms, 16 k-points, spin-polarised): from 3.8 min (1 step) to 42 min (10 steps) on 16 vCPUs, summing to 1.9 h."]}}